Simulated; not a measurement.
{"formula": "Ca4PuSe5", "space_group": "I4/mmm", "property": "orbital make-up of the electronic states", "method": {"name": "r²SCAN+rVV10, with Löwdin's projections of the states", "program": "our DFT code", "known_error": "In our tests on 61 crystals, our DFT code and VASP agreed within 0.05 eV on a centre and 1 point on a share nine times in ten, but another choice of orbitals often changes a share by 10 to 60% of itself, and typically moves a centre by 0.1 eV, or by 0.3 for an early metal's d and 0.7 for a metal's p."}, "notes": ["Our DFT code projects the states on free atoms' orbitals, made orthogonal by Löwdin's method, and our own script averages over energy, so counts and shares are approximate.", "A shell's centre is the mean energy of the middle 80% of its filled states, over all its element's atoms, and its marks are the means around their 10% and 90% points. Its count includes its share of the bonds, so a formally empty shell has one too.", "Energies are from the Fermi level, and states are counted down to −12 eV, or −17 for Pu 6d and Se 4p. A shell may have gaps between its marks, so its centre is a mean and needn't be a level. Weight in a distant band can pull a mark far out, and the centre too.", "In reality the 5f states of Pu are much changed by spin–orbit coupling and by correlation, which are left out, so their figures are only a rough guide.", "Densities of states are of both spins, and are converged to about 5%, except beside narrow peaks and in dips. Those at the Fermi level are averaged over about 0.1 eV, so beside a steep edge they take in its tail.", "The rest of the states lies in shells that aren't named, such as most elements' outer s, or in no orbital, as between the atoms. Most metals' empty p shells aren't projected on, so their neighbours' counts and shares take in part of that weight.", "The empty d shell of Ca is projected on for the shares, and not for the counts.", "The d shells of Ca and Pu are wide enough to take in part of the neighbours' states, so their weight in the filled states and at the Fermi level can be too high.", "These states are calculated without spin–orbit coupling, which would split Se 4p.", "The remaining notes are on the crystal's structure and ground state.", "A partly filled 5f shell has several states in r²SCAN, and a calculation can end in one that is up to 0.1 eV per atom above the lowest, with another gap and another ranking of the magnetic orders. In our tests, r²SCAN's volumes for metals with moments on plutonium ran from 6% too small to 10% too large.", "The ground state's moments on plutonium are the spins alone, without the orbital moments that spin–orbit coupling brings. The real moments on plutonium, and their order, may be quite different, and in many such metals they vanish.", "DFT can miss strong correlation in the 5f bands of plutonium, so the real states at the Fermi level may be quite different.", "r²SCAN+rVV10 can give a metal moments that are too large, or that the real one lacks, and can choose the wrong order."], "caution": "The crystal's structure or ground state is in some doubt; see the notes after the results.", "structure": {"cell": {"a": 4.173, "c": 29.654}, "sites": [["Ca", "4e", 0, 0, 0.2005], ["Ca", "4e", 0, 0, 0.3994], ["Pu", "2a", 0, 0, 0], ["Se", "2b", 0, 0, 0.5], ["Se", "4e", 0, 0, 0.101], ["Se", "4e", 0, 0, 0.3]], "relaxed_in": "r²SCAN+rVV10", "starting_structure": "a calculated one from the Alexandria database"}, "values": {"filled_shells": {"Pu 6d": {"electrons_per_atom": 2.1, "centre_eV": null, "lower_mark_eV": null, "upper_mark_eV": -0.6}, "Pu 5f": {"electrons_per_atom": 5.7, "centre_eV": -0.7, "lower_mark_eV": -1.7, "upper_mark_eV": -0.3}, "Se 4p": {"electrons_per_atom": 5.2, "centre_eV": -4.04, "lower_mark_eV": -5.2, "upper_mark_eV": -3.2}}, "states_at_the_fermi_level_per_eV_per_atom": 0.16, "mean_states_per_eV_per_atom_in_ranges_from_the_fermi_level": {"−1.5 to 0 eV": 0.4, "−0.3 to 0 eV": 0.24, "0 to 0.3 eV": 0.18, "0 to 1.5 eV": 0.34}, "shares_at_the_fermi_level_percent": {"Pu 5f": 66, "Pu 6d": 15, "Ca 3d": 14, "Se 4p": 3, "the rest": 2}, "states_at_the_fermi_level_per_eV_per_atom_of_its_element": {"Ca 3d": 0.055, "Pu 6d": 0.24, "Pu 5f": 1.07, "Se 4p": 0.011}}, "ground_state": {"method": "r²SCAN+rVV10", "program": "our DFT code", "energy_above_hull_meV_per_atom": 18, "magnetic_order": "antiferromagnetic", "kind_of_order_is_decided_in_this_method": false}, "notes_on_the_results": {"notes": ["Part of Pu 6d lies far down, among the s bands, which pull its lower mark down to −14.2 eV, and can pull its centre too, which comes out at −5.24 eV, so neither is given as a value.", "Within 1.5 eV of the Fermi level the density of states, per eV and atom and averaged over about 0.1 eV, is highest (1.14) at −0.40 eV. It stays above half of that from −0.58 to −0.28 eV. Unaveraged, it is under 0.002, as in a gap or a very light band, from about −2.53 to −1.33 eV.", "The remaining notes are on the crystal's structure and ground state.", "The magnetic order is undecided, since the lowest states are too close to rank with confidence.", "Spin–orbit coupling takes the ground state's density of states at the Fermi level from 0.16 to 0.58 per eV per atom. So large a change may come from a sharp peak, and is then unreliable."]}, "run_times": {"this_property": ["Our DFT code, r²SCAN+rVV10 single point with density of states, 2 runs (20 atoms, 243 k-points, 768-point k-mesh for the density of states, spin-polarised): 4.2 to 4.4 min each on 16 vCPUs (Intel Xeon).", "Of these, the runs added for the analysis of the shells (methods run: r²SCAN+rVV10) used 70 vCPU-minutes.", "Of these, the runs added for the analysis of the Fermi level (methods run: r²SCAN+rVV10) used 67 vCPU-minutes.", "A calculation may also rest on runs that weren't added for it."]}}